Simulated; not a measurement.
{"formula": "La3As2", "space_group": "R-3m", "property": "electric field gradients and quadrupole couplings", "method": {"name": "r²SCAN+rVV10", "program": "dft", "known_error": "These runs use the DFT code's usual PAW data, as the ground state did."}, "notes": ["The gradients are for atoms at rest. Vzz is the tensor's principal value of largest size. A coupling is the size of eQVzz/h, for the isotope's tabulated quadrupole moment Q (Stone, IAEA, INDC(NDS)-0833, 2021). A site's number counts its element's sites in the structure's order.", "The gradients are those of the magnetic state, whose order, uneven filling of the orbitals or slight distortion can give a site a gradient or an asymmetry that the structure's symmetry forbids. Where it makes a site's atoms differ, the largest is given. An NQR line leaves out the hyperfine field of that order, which would split it.", "The remaining notes are on the crystal's structure and ground state.", "r²SCAN+rVV10 can give a metal moments that are too large, or that the real one lacks, and can choose the wrong order."], "caution": "Some of these results are doubtful; see the notes after them.", "values": {"sites": {"La1": {"Vzz_1e21_V_per_m2": -0.7, "asymmetry": 0.0, "isotope": "139La", "quadrupole_coupling_size_MHz": 3.46, "highest_NQR_line_MHz": 0.742}, "La2": {"Vzz_1e21_V_per_m2": 1.57, "asymmetry": 0.0, "isotope": "139La", "quadrupole_coupling_size_MHz": 7.82, "highest_NQR_line_MHz": 1.68}, "As": {"Vzz_1e21_V_per_m2": 0.94, "asymmetry": 0.0, "Vzz_axis": "along c", "isotope": "75As", "quadrupole_coupling_size_MHz": 7.08, "highest_NQR_line_MHz": 3.54}}}, "structure": {"cell": {"a": 4.309, "c": 30.78}, "sites": [["La", "3a", 0, 0, 0], ["La", "6c", 0, 0, 0.2198], ["As", "6c", 0, 0, 0.3924]], "relaxed_in": "r²SCAN+rVV10", "starting_structure": "a guess, made by putting other elements into a known structure and scaling its cell"}, "ground_state": {"method": "r²SCAN+rVV10", "program": "dft", "energy_above_hull_meV_per_atom": 59, "magnetic_order": "antiferromagnetic"}, "notes_on_the_results": {"notes": ["By Löwdin's projections in the DFT code, As's p orbital along the axis of Vzz holds 1.31 electrons, and the two across it 1.30 each on average. These counts move charge from anions to cations, so they compare only between sites with like neighbours, and to about 0.03 electron. In our tests an imbalance of under 0.2 electron followed the gradient poorly.", "At La1 and La2, a coarser mesh of k-points may change the gradient by up to a quarter, or by 0.04 × 10²¹ V/m² where it is small."]}, "run_times": {"this_property": ["r²SCAN+rVV10 single point with electric field gradients (10 atoms, 1,323 k-points, spin-polarised): 1.7 min on 16 vCPUs (Intel Xeon).", "r²SCAN+rVV10 single point with electric field gradients on a coarser k-mesh as a check (10 atoms, 675 k-points, spin-polarised): 32 s on 16 vCPUs (Intel Xeon).", "r²SCAN+rVV10 single point, 2 runs (10 atoms, 361 k-points, spin-polarised): 40 to 44 s each on 16 vCPUs (Intel Xeon).", "Together these used 58 vCPU-minutes."]}}